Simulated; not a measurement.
{"formula": "Ga2O3", "space_group": "C2/m", "property": "a dopant's or impurity's charge states, levels and formation energy", "of": {"defect": "K on Ga's site", "site": ["Ga", "4i", 0.3413, 0, 0.1856]}, "series": ["Guests on Ga's site in Ga2O3 (C2/m)", "K on Ga's site in different crystals"], "results": {"r²SCAN": {"method": {"name": "r²SCAN supercell at one k-point, searched from several starting structures in PBEsol, with more supplied afterwards, corrected for its size, and set against HSE06's band edges, with the energies of the states that are stable or nearly so from a larger supercell of 160 atoms", "program": "VASP 6.6.1 for the supercells and the alignment of the band edges, and our DFT code for the host's permittivities, gap in HSE06 and competing phases, with our own scripts for the search, the relaxations and the size correction", "known_error": "As it's run here, against 16 measured levels of s and p elements on a site (12 in Si or Ge), this method was 0.09 eV off on average, or 7% of the gap (34% at worst), where guessing mid-gap is 31% off. That passed our mark. It gave no value for 2 more. The tests of the method as it's run here weren't blind: the calculation, and our rules for which values count, were refined after results on those cases had been seen, though nothing was fitted to them. Localised holes have come out as much as 0.8 eV too deep, which for Zn in Ga₂O₃ was 108% of the measured depth. Formation energies were checked only for 8 interstitial 3d metals in Si, and were 0.43 eV (16%) from measured ones on average, and mostly too low.", "formation_energies": "They are VASP's, all lowered by 0.06 eV, which is our DFT code's difference from it on single points at a charge of −2, each with its own elements. That is because VASP's PAW files here are lighter."}, "values": {"host_band_gap_in_HSE06_eV": 4.2, "stable_charges": [0, -1, -2], "further_charges_may_be_stable": true, "transition_levels": [{"charges": "0/-1", "above_valence_band_eV": null, "below_conduction_band_eV": null}, {"charges": "-1/-2", "rests_on": "the carrier's orbital in the distorted cell without it, which avoids self-interaction", "above_valence_band_eV": 2.08, "below_conduction_band_eV": 2.12, "kind": "hole localised at the defect"}], "formation_energy_with_fermi_level_at_valence_band_top_eV": {"0": 6.37, "-1": 7.41, "-2": 9.49}, "formation_energy_with_fermi_level_in_mid_gap_eV": 5.3, "growth_for_these_energies": {"favours_the_defect": "most", "chemical_potentials_from_elements_at_0_K_eV": {"K": -2.65, "Ga": -3.57}, "in_equilibrium_with": ["O₂ gas at 1000 K and 1 bar", "solid KGa₁₁O₁₇ (structure by analogy)"]}, "unpaired_electrons": {"0": 0, "-1": 1, "-2": 0}}, "bader_charges": {"method": "Bader's partition of r²SCAN's density in our DFT code, on VASP's structures and spins, in units of e. They are usually much smaller than formal charges.", "by_the_cell's_charge": {"0": {"guest": 0.8, "atom_that_it_replaces": 2.03, "nearest_neighbours": [{"element": "O", "count": 6, "mean_charge": -1.22, "in_the_perfect_crystal": -1.33}]}, "−2": {"guest": 0.78, "atom_that_it_replaces": 2.03, "nearest_neighbours": [{"element": "O", "count": 6, "mean_charge": -1.34, "in_the_perfect_crystal": -1.33}]}}}, "second_code": {"method": "Our DFT code repeated the stable states in r²SCAN as single points on VASP's structures and spins, with its own PAW files and its own energies of the elements. It then searched each for a lower electronic state, with the spin free and the atoms held. The structures, the band edges, any change in a larger supercell and any hydrogen-like estimate are taken from the first calculation, so those aren't checked. For a localised carrier only the closed shell at its structure was repeated, since its energy is taken from that.", "levels_above_valence_band": {"(−1/−2)": {"VASP_eV": 2.08, "dft_eV": 2.04, "difference_as_percent_of_the_gap": -1.1}}, "formation_energy_from_the_elements_in_mid_gap": {"VASP_eV": 6.28, "dft_eV": 6.22, "difference_as_percent": -0.9}, "search_by_charge": {"0": "It found no state more than 0.05 eV lower.", "−2": "It found no state more than 0.05 eV lower."}}}, "HSE06": {"method": {"name": "HSE06 supercell at one k-point, with the atoms relaxed from where r²SCAN left them after a search in PBEsol, and from its own state with a further hole, and from the structures that were supplied afterwards, and corrected for its size, with r²SCAN's changes of energy in a larger supercell of 160 atoms", "program": "Our DFT code, after the semilocal runs in VASP 6.6.1, with our own scripts for the search, the relaxations and the size correction", "known_error": "As it's run here, against 18 measured levels of s and p elements on a site (13 in Si or Ge), this method was 0.08 eV off on average, or 9% of the gap (36% at worst), and mostly too high, where guessing mid-gap is 32% off. That passed our mark. The tests of the method as it's run here weren't blind: the calculation, and our rules for which values count, were refined after results on those cases had been seen, though nothing was fitted to them. It usually binds a localised hole less deeply than the study in r²SCAN does."}, "values": {"host_band_gap_eV": 4.21, "further_charges_may_be_stable": true, "transition_levels": [{"charges": "0/-2", "above_valence_band_eV": 1.64, "below_conduction_band_eV": 2.57}]}}, "DD-RSH-CAM": {"method": {"name": "DD-RSH-CAM supercell at one k-point, with the atoms relaxed from where r²SCAN left them after a search in PBEsol, and from its own state with a further hole, and from the structures that were supplied afterwards, and corrected for its size, with r²SCAN's changes of energy in a larger supercell of 160 atoms", "program": "Our DFT code, after the semilocal runs in VASP 6.6.1, with our own scripts for the search, the relaxations and the size correction", "known_error": "As it's run here, against 16 measured levels of s and p elements on a site (13 in Si or Ge), this method was 0.10 eV off on average, or 10% of the gap (42% at worst), and mostly too high, where guessing mid-gap is 31% off. That passed our mark. It gave no value for 2 more. The tests of the method as it's run here weren't blind: the calculation, and our rules for which values count, were refined after results on those cases had been seen, though nothing was fitted to them. Localised holes have come out over 1 eV too deep, which for Li in MgO is over 150% of the measured depth."}, "values": {"host_band_gap_eV": 5.72, "stable_charges": [0, -1, -2], "further_charges_may_be_stable": true, "transition_levels": [{"charges": "0/-1", "above_valence_band_eV": 2.61, "below_conduction_band_eV": 3.11}, {"charges": "-1/-2", "above_valence_band_eV": 2.87, "below_conduction_band_eV": 2.86}], "capture_of_a_carrier": {"charge_before": -1, "captures": "electron", "zero_phonon_line_eV": 2.86, "relaxation_energy_eV": 1.42, "mean_phonon_energy_meV": 55, "huang_rhys_factor": 25.8, "classical_barrier_to_nonradiative_capture_eV": 0.36, "emission_peak_if_radiative_eV": 1.43, "emission_width_at_300_K_eV": 0.74}}}}, "formation_energy_from_the_elements_in_mid_gap": {"about": "The guest comes from its element at 0 K, and any atom that it replaces returns to its own, so no compound limits their chemical potentials. The Fermi level is in the middle of HSE06's gap, and each method has its own lowest charge there. The elements have r²SCAN's structures and magnetic orders in each method, but for weak moments and moves worth under 0.05 eV, and any change that r²SCAN found in a larger supercell is added in each, unless the notes on HSE06 say otherwise. Unless it's noted otherwise, the r²SCAN and rev-vdW-DF2 values are VASP's, shifted by our DFT code's difference from it on single points in r²SCAN. The HSE06 value comes from the same code and supercells as its levels, with no dispersion forces. The rev-vdW-DF2 value comes from single points in VASP on r²SCAN's structures and spins, at each charge within 0.5 eV of the lowest in r²SCAN. HSE06's and rev-vdW-DF2's formation energies haven't been checked against measurements.", "r²SCAN": {"program": "VASP, shifted towards our DFT code", "charge": -2, "energy_eV": 6.22}, "HSE06": {"program": "our DFT code", "charge": -2, "energy_eV": 6.43, "by_charge_with_fermi_level_at_valence_band_top_eV": {"0": 7.36, "−2": 10.63}}, "rev-vdW-DF2": {"program": "VASP, shifted towards our DFT code", "charge": -2, "energy_eV": 5.96}, "agreement": {"on_the_sign": "they agree", "spread_eV": 0.47, "spread_as_percent_of_the_mean_size": 8}}, "explaining_quantities": {"about": "These are for the first supercell, and the charges that came out stable, except those whose energy is only an estimate. Each functional relaxes from the last one's structure, and stops once it's predicted to gain under 8 meV more (16 in r²SCAN, after its first step), so distances may be a few hundredths of an Å off its own minimum, or still the last one's. One k-point can split bonds that should be equal, by as much as 6% for a soft centre in a narrow gap, and so a splitting of that size doesn't show a real distortion. A guest's move off its site may be false too. Orbitals are Kohn–Sham ones at the supercell's one k-point, which misses the band edges, and count from that functional's own valence-band top with no correction for the cell's charge, so they aren't transition levels. The nearest atoms needn't all be bonded.", "host_band_edges_on_r²SCAN's_structure_with_the_mean_potentials_aligned": {"r²SCAN": {"valence_band_top_eV": 0.0, "conduction_band_bottom_eV": 3.0}, "HSE06": {"valence_band_top_eV": -0.86, "conduction_band_bottom_eV": 3.34}}, "host_static_permittivity_in_r²SCAN_principal_values": [10.1, 10.5, 12.4], "r²SCAN": {"moments_and_shares": "within VASP's atomic spheres", "nearest_atoms_of_the_replaced_atom_Å": {"O": [1.94, 1.95, 1.95, 2.01, 2.07, 2.07]}, "by_charge": {"0": {"nearest_atoms_Å": {"O": [2.31, 2.37, 2.42, 2.48, 2.49, 2.68, 2.83]}, "guest_off_its_site_Å": 0.53, "largest_move_of_a_host_atom_Å": 1.09, "the_cell's_moment_μB": 0, "highest_filled_orbital": {"eV": 0.47, "percent_on_the_guest": 4}, "lowest_empty_orbital": {"eV": 3.64, "percent_on_the_guest": 3}}, "-1": {"nearest_atoms_Å": {"O": [2.28, 2.31, 2.35, 2.42, 2.48, 2.51]}, "guest_off_its_site_Å": 0.34, "largest_move_of_a_host_atom_Å": 0.61, "percent_of_the_trapped_carrier_on_the_guest": 7}, "-2": {"nearest_atoms_Å": {"O": [2.29, 2.37, 2.38, 2.42, 2.48, 2.48]}, "guest_off_its_site_Å": 0.25, "largest_move_of_a_host_atom_Å": 0.61, "the_cell's_moment_μB": 0, "highest_filled_orbital": {"eV": 0.5, "percent_on_the_guest": 5}, "lowest_empty_orbital": {"eV": 4.06, "percent_on_the_guest": 1}}}}, "HSE06": {"moments_and_shares": "Hirshfeld's and Voronoi's, in our DFT code", "nearest_atoms_of_the_replaced_atom_Å": {"O": [1.94, 1.94, 1.94, 2.01, 2.08, 2.08]}, "by_charge": {"0": {"nearest_atoms_Å": {"O": [2.31, 2.37, 2.42, 2.49, 2.51, 2.69, 2.85]}, "guest_off_its_site_Å": 0.51, "largest_move_of_a_host_atom_Å": 1.1, "the_cell's_moment_μB": 0, "highest_filled_orbital": {"eV": 0.41, "percent_on_the_guest": 3}, "lowest_empty_orbital": {"eV": 5.04, "percent_on_the_guest": 1}}, "-2": {"nearest_atoms_Å": {"O": [2.28, 2.37, 2.37, 2.41, 2.48, 2.49]}, "guest_off_its_site_Å": 0.23, "largest_move_of_a_host_atom_Å": 0.58, "the_cell's_moment_μB": 0, "highest_filled_orbital": {"eV": 0.47, "percent_on_the_guest": 4}, "lowest_empty_orbital": {"eV": 5.28, "percent_on_the_guest": 0}}}}, "DD-RSH-CAM": {"moments_and_shares": "Hirshfeld's and Voronoi's, in our DFT code", "nearest_atoms_of_the_replaced_atom_Å": {"O": [1.94, 1.94, 1.94, 2.01, 2.08, 2.08]}, "by_charge": {"0": {"nearest_atoms_Å": {"O": [2.27, 2.34, 2.34, 2.4, 2.48, 2.49]}, "guest_off_its_site_Å": 0.28, "largest_move_of_a_host_atom_Å": 0.59, "the_cell's_moment_μB": 2, "moment_on_the_guest_μB": 0.07, "highest_filled_orbital": {"eV": 0.31, "percent_on_the_guest": 0}, "lowest_empty_orbital": {"eV": 4.45, "percent_on_the_guest": 5}}, "-1": {"nearest_atoms_Å": {"O": [2.29, 2.33, 2.36, 2.41, 2.49, 2.51]}, "guest_off_its_site_Å": 0.28, "largest_move_of_a_host_atom_Å": 0.59, "the_cell's_moment_μB": 1, "moment_on_the_guest_μB": 0.04, "highest_filled_orbital": {"eV": 0.42, "percent_on_the_guest": 3}, "lowest_empty_orbital": {"eV": 4.58, "percent_on_the_guest": 5}}, "-2": {"nearest_atoms_Å": {"O": [2.29, 2.37, 2.37, 2.42, 2.48, 2.5]}, "guest_off_its_site_Å": 0.21, "largest_move_of_a_host_atom_Å": 0.58, "the_cell's_moment_μB": 0, "highest_filled_orbital": {"eV": 0.46, "percent_on_the_guest": 4}, "lowest_empty_orbital": {"eV": 6.84, "percent_on_the_guest": 0}}}}}, "structure": {"host": {"relaxed_in": "r²SCAN", "relaxed_by": "our DFT code", "cell": {"a": 12.256, "b": 3.04, "c": 5.809, "beta": 103.81}, "sites": [["Ga", "4i", 0.0905, 0, 0.2948], ["Ga", "4i", 0.3413, 0, 0.1856], ["O", "4i", 0.1642, 0, 0.6091], ["O", "4i", 0.1733, 0, 0.0635], ["O", "4i", 0.4963, 0, 0.7562]], "starting_structure": "a measured one from the Crystallography Open Database"}, "defect_in_r²SCAN": {"supercell_vectors_Å": [[7.517, 1.52, -5.638], [-6.128, 7.599, -0.002], [4.74, 7.599, 5.643]], "the_16_nearest_atoms_from_the_guest_by_charge_Å": {"0": [["O", 2.29, 0.23, -0.24], ["O", -0.54, 2.12, 0.91], ["O", -2.03, 0.18, -1.31], ["O", 0.24, -1.54, -1.93], ["O", -0.96, -1.93, 1.25], ["O", 0.22, 1.89, -1.89], ["O", 1.13, 0.19, 2.59], ["Ga", 0.17, -1.36, 2.72], ["Ga", 0.13, -2.99, -0.64], ["Ga", 0.18, 1.81, 2.51], ["Ga", -3.17, 0.25, 0.13], ["Ga", 0.08, 3.22, -0.43], ["O", -2.65, 0.27, 1.91], ["Ga", -1.62, -1.29, -2.57], ["Ga", 3.09, -1.3, 0.14], ["O", 1.96, -2.77, -0.09]], "-1": [["O", 2.28, 0.04, -0.04], ["O", -0.63, -1.94, 1.09], ["O", -0.63, 2.02, 1.02], ["O", -2.11, 0.03, -1.19], ["O", 0.16, -1.72, -1.78], ["O", 0.15, 1.75, -1.79], ["O", 1.09, 0.04, 2.7], ["Ga", 0.11, 1.64, 2.6], ["Ga", 0.06, -3.1, -0.39], ["Ga", 0.02, 3.11, -0.35], ["Ga", 0.16, -1.52, 2.75], ["Ga", -3.24, 0.04, 0.25], ["Ga", -1.7, -1.48, -2.41], ["Ga", -1.69, 1.55, -2.4], ["O", -2.7, 0.02, 2.02], ["Ga", 3.07, -1.51, 0.3]], "-2": [["O", 2.29, 0.0, 0.05], ["O", -0.65, -1.99, 1.12], ["O", -0.68, 1.99, 1.1], ["O", -2.13, 0.0, -1.13], ["O", 0.14, -1.76, -1.74], ["O", 0.13, 1.76, -1.75], ["O", 1.08, 0.0, 2.8], ["Ga", -0.01, 3.07, -0.28], ["Ga", 0.03, -3.08, -0.25], ["Ga", 0.09, 1.58, 2.67], ["Ga", 0.09, -1.58, 2.69], ["Ga", -3.22, -0.01, 0.34], ["Ga", -1.7, -1.52, -2.33], ["Ga", -1.71, 1.51, -2.33], ["Ga", 3.02, 1.56, 0.39], ["Ga", 3.04, -1.56, 0.4]]}}}, "notes": {"on all the methods": ["Charges from 0 to −2 were calculated, in a supercell of 80 atoms whose images lie 9.5 Å apart. There, at one mean-value k-point, away from Γ, VASP relaxed 98 defect structures with PBEsol, and then, with r²SCAN, the best at each charge that the defect held. A relaxation stops, often at its first step in the second functional, once it is predicted to gain under 4 meV more in the first or 8 meV in the second (16 after its first step), and that gain is counted. One that runs out of steps may have up to 50 meV left. The size correction (after Kumagai and Oba) uses a static permittivity of 10.1 to 12.5 by axis. Of the structures in PBEsol, 20 began from random distortions on the reported site, at charges of 0, −1 and −2. Where PBEsol left other forms near the best there, the lowest few were relaxed in r²SCAN too. That stage found no clearly lower state that is counted. After all that, one more structure on the reported site was supplied, since other runs of ours suggested a lower state or a further stable charge. At 0 there was one from a separate search of ours for the same defect, in r²SCAN and HSE06, whose moves of the atoms were copied from a wider supercell. That one was relaxed in r²SCAN in the first supercell and, if it was sound there, in the larger one, which decides. That lowered r²SCAN's own state by 1.16 eV at 0. No such find was supplied at other charges, whose changes in the larger supercell stay as they were. Any other site is compared with this one as it was before those finds. Each of two sites of Ga had its own search through the charges. The numbers here are for the site Ga2, on which the defect costs least in PBEsol at a charge of −2.", "No run was made at a positive charge, since the search stops where PBEsol shows no level of the defect's own for more holes, so such a state isn't ruled out.", "The levels on the other site are only for information, and are from r²SCAN's energies in the first supercell, counted from HSE06's valence-band top. On Ga1 it costs 0.50 eV more in mid-gap, and has (+3/+2) at 0.99 eV; (+2/+1) at 1.05 eV; (+1/−1) unsettled at 1.80 eV; (−1/−2) at 2.42 eV. So a lower state on another site may have been missed.", "Only the nearest neighbours are listed, so longer bonds may be left out.", "An element's sites are numbered in the order in which the structure lists them.", "Every value leaves out spin–orbit coupling, which in r²SCAN hardly changes the host's gap.", "The host was relaxed with its symmetry kept. On a coarser k-mesh that both codes took, VASP's gap with the supercell's PAW files differs from our DFT code's in HSE06 by −0.022 eV (−0.5%), and in DD-RSH-CAM by −0.020 eV (−0.4%).", "DD-RSH-CAM's share of exact exchange comes from the electronic permittivity in r²SCAN, and wasn't made self-consistent. Fitted to the screening in the random-phase approximation on r²SCAN's bands, its inverse range is 1.48 Å⁻¹.", "The search can still miss a lower structure. In 91 settled defects of a random sample, twelve further random starting structures at each charge that they held lowered the least energy at some Fermi level by over 0.1 eV in 11, in r²SCAN's first supercell. The median of those falls was 0.4 eV (17% of the gap), and the largest 1.9 eV. Counting unstable charges too, 27 of 424 states fell by over 0.1 eV. This record's values include no such further random structures.", "To scale any error here, 0.1 eV is 2.4% of this crystal's gap in HSE06. The tests and other runs of ours that the methods' notes cite mostly used earlier builds of the programs."], "on r²SCAN": ["Aligned by the mean electrostatic potential, HSE06's valence-band top lies 0.86 eV below r²SCAN's, and its conduction-band bottom 0.34 eV above r²SCAN's, whose gap is 3.00 eV with the supercell's settings. Unless it is said below, a deep level stays put while those edges move, so its depth changes by that edge's shift.", "With r²SCAN, VASP also relaxed the states that are stable or nearly so in a larger supercell, of 160 atoms whose images lie 12.2 Å apart, and corrected them likewise. That changed their energies by +0.11 eV at 0, −0.03 eV at −1 with the hole trapped and −0.06 eV at −2. The results include those changes, while the structures and the relaxation that follows a capture are the first cell's. Any other charge takes the change of the nearest one that was repeated without a trapped carrier. Counting from the valence-band top, the first cell alone gave (0/−1) unsettled at 1.18 eV; (−1/−2) at 2.11 eV.", "The level (0/−1) isn't settled, since if the localised hole comes out too deep, it comes out too near the valence band. The crossing (0/−2) doesn't depend on that, and lies 1.56 eV above the valence-band top. At the level (−1/−2) the hole is localised on a single O (one with 2 Ga and 1 K neighbours). Its energy is taken from the orbital that it empties, in the distorted cell with that orbital filled, since r²SCAN would spread it out, and moves with the valence-band top from r²SCAN to HSE06.", "At a charge of −2, it has 6 O at 2.29 to 2.48 Å, where Ga had 6 O at 1.94 to 2.08 Å, and lies 0.3 Å off the site. At a charge of 0, it has 6 O at 2.31 to 2.68 Å, where Ga had 6 O at 1.94 to 2.08 Å, and lies 0.5 Å off the site, and one O atom has moved 1.1 Å away from the defect's site, and two O have formed a bond of 1.48 Å. At a charge of −1 the defect has the localised hole. 70% of its orbital is on one O, with 12% on another O and 7% on one K nearby. The first O's 2 bonds to Ga, of 1.78 to 1.87 Å, lengthen by between 0.10 and 0.14 Å, and its bond to K, of 2.37 Å, shortens by 0.06 Å.", "Of that relaxation, 0.38 eV is the correction for the cell's size, mostly for the ions' polarisation beyond it. The motion and its forces are only those within the cell. By the forces that set off that motion, the phonons' mean energy is 58 meV, and so the Huang–Rhys factor is 19. That makes the band 0.59 eV wide at half its height in the cold, and 0.66 eV at 300 K. The two states' parabolas cross 0.23 eV up, which is the classical barrier to capture without light. Any error in HSE06's gap passes into these energies. Stiff modes rule the phonons' mean energy, so the Huang–Rhys factor is a lower bound. In our tests of an earlier version of this method in GaN, emission peaks were 0.15 to 0.9 eV too low, or 4 to 26% of its gap.", "By this method a hole also traps itself in the perfect crystal, by 0.68 eV, so no more than the rest of its depth binds it to the defect.", "These numbers aren't settled, and are only for information. Counted from the valence-band top, the runs put the level (0/−1) at 1.04 eV.", "O₂ is taken as no richer than at 1000 K and 1 bar, and all else is at 0 K.", "The supercell's shape and volume were held, and the strain around this K reaches its images, so the formation energies may be too high or too low.", "HSE06 often makes so wide a gap too narrow, by a few tenths of an eV or, in the widest, by over 2 eV, so levels may lie further from one edge or both than is given, and one just inside the true gap may be missed. The edges' error also passes into the formation energies of charged states, and of those with a shallow or localised carrier.", "The chemical potentials rest on energies at 0 K in r²SCAN, by our DFT code, of the elements, the host and any competing phases, each relaxed within its symmetry and searched for lower magnetic states in small cells. Those phases were picked from lists of known and predicted crystals by earlier calculations and learned potentials' estimates, so one may have been missed. Unmeasured cells that seem to be only the host with a little of the guest weren't counted.", "The potentials depend on a compound of which our lists have no measured structure. If it isn't really so stable, the defect would usually cost less.", "Between the charges 0 and −2 this K's Bader charge changes by only 0.02 e, so the carriers that make that difference probably lie mostly on the host's atoms.", "This K has no valence electron left to give once the defect's charge is −2, so at 0 the further holes are on the host's atoms."], "on HSE06": ["Our DFT code then relaxed the perfect cell and six of the defect's structures in HSE06, on the same lattice. The perfect cell's atoms moved by up to 0.02 Å, which gained 0.03 eV, and the defect's structures were given the same moves beforehand. The valence-band top and the gap of 4.21 eV are HSE06's by our DFT code for the crystal's own cell, whose atoms were relaxed likewise, but on a k-mesh and with its symmetry kept. That widened the gap by 0.01 eV.", "At each structure's end our DFT code searched for a lower electronic state, with the net spin free. The atoms were held in that search, so it can miss a state that is lower only once they have moved. For the states that count it found none more than 0.03 eV lower.", "At a charge of 0 the defect was also relaxed from this hybrid's state at a charge of −1, with a further hole put on another O nearby, which gave a lower state than it had until then. Last, this hybrid relaxed the defect straight from each supplied structure. At 0 that gave the state that counts, whose gain on relaxing is from there.", "With r²SCAN, VASP also relaxed the states that are stable or nearly so in a larger supercell, of 160 atoms whose images lie 12.2 Å apart, and corrected them likewise. That changed their energies by +0.11 eV at 0, −0.03 eV at −1 and −0.06 eV at −2. HSE06 wasn't run in that cell, and its energies at those charges are given the same changes. Any other charge takes the change of the nearest one that was repeated without a trapped carrier. Where its own hole is spread and not trapped, that state takes the change of the one without it.", "As the Fermi level rises through the gap, the defect's charge goes from 0 to −2. (0/−2) lies 1.64 eV above the valence-band top and 2.57 eV below the conduction-band bottom. It takes more than one electron at once, but there the charge −1 lies 0.04 eV higher, so near that a negative U isn't shown. No positive state was found to be stable in the gap.", "Counting from the valence-band top, the study from r²SCAN's energies, in HSE06's gap of 4.20 eV on r²SCAN's structure, has (0/−1) unsettled at 1.04 eV; (−1/−2) at 2.08 eV. That study's energy at a charge of −1 isn't plain r²SCAN's, whose self-interaction tends to spread a carrier. The trapped hole's energy is taken from its orbital, as calculated in the same structure without that carrier.", "At a charge of −2, it has 6 O at 2.28 to 2.49 Å, where Ga had 6 O at 1.94 to 2.08 Å. At a charge of 0, it has 6 O at 2.31 to 2.69 Å, where Ga had 6 O at 1.94 to 2.08 Å, and lies 0.5 Å off the site, and one O atom has moved 1.1 Å away from the defect's site, and two O have formed a bond of 1.46 Å.", "The defect's own relaxation in HSE06 gained 0.52 eV at 0, 0.04 eV at −1 and 0.03 eV at −2. With self-interaction taken out, the study in r²SCAN traps a hole 2.08 eV from the valence-band top, at a charge of −1. Methods can differ by half an eV or more on such a carrier, even on one structure.", "The following capture's numbers are only for information, and aren't settled, since one of its two states isn't counted as stable. At a charge of 0 the defect can capture an electron from the conduction-band bottom, which frees 2.53 eV. Its luminescence isn't settled, since with the atoms held the charge of −1 didn't stay on the defect, so these numbers are only for information. The atoms then move, by 5.0 amu^½ Å in mass-weighted distance, and give 3.47 eV to phonons, which is more than that, so it gives off no light. Of that relaxation, 0.24 eV is the correction for the cell's size, mostly for the ions' polarisation beyond it. The motion and its forces are only those within the cell. By the forces that set off that motion, the phonons' mean energy is 12 meV, and so the Huang–Rhys factor is 281. The two states' parabolas cross 0.06 eV up, which is the classical barrier to capture without light. Any error in HSE06's gap passes into these energies. This capture is at the level (0/−1), 1.67 eV above the valence-band top and 2.53 eV below the conduction-band bottom. That isn't among the levels above, since the state at a charge of −1 misses being stable by 0.04 eV where it comes nearest. In that state, with one unpaired electron and 75% of the atoms' spin on one O, it has 6 O at 2.29 to 2.51 Å, where Ga had 6 O at 1.94 to 2.08 Å, and lies 0.3 Å off the site.", "HSE06 often makes so wide a gap too narrow, by a few tenths of an eV or, in the widest, by over 2 eV, so levels may lie further from one edge or both than is given, and one just inside the true gap may be missed.", "This K has no valence electron left to give once the defect's charge is −2, so at 0 the further holes are on the host's atoms."], "on DD-RSH-CAM": ["Our DFT code then relaxed the perfect cell and six of the defect's structures in DD-RSH-CAM, on the same lattice. The perfect cell's atoms moved by up to 0.06 Å, which gained 0.18 eV, and the defect's structures were given the same moves beforehand. The valence-band top and the gap of 5.72 eV are DD-RSH-CAM's by our DFT code for the crystal's own cell, whose atoms were relaxed likewise, but on a k-mesh and with its symmetry kept. That widened the gap by 0.04 eV. DD-RSH-CAM's share of exact exchange falls from 100% at short range to 26% at long range, which is the inverse of the crystal's electronic permittivity, and is half way between at 0.3 Å.", "At each structure's end our DFT code searched for a lower electronic state, with the net spin free. The atoms were held in that search, so it can miss a state that is lower only once they have moved. For the states that count it found none more than 0.03 eV lower.", "At a charge of 0 the defect was also relaxed from this hybrid's state at a charge of −1, with a further hole put on another O nearby, which gave the state that counts, whose gain on relaxing is from there. It takes the larger supercell's change at −1, whatever is said of its own charge. Last, this hybrid relaxed the defect straight from each supplied structure. At 0 that gave no clearly lower state that is counted.", "With r²SCAN, VASP also relaxed the states that are stable or nearly so in a larger supercell, of 160 atoms whose images lie 12.2 Å apart, and corrected them likewise. That changed their energies by +0.11 eV at 0, −0.03 eV at −1 and −0.06 eV at −2. DD-RSH-CAM wasn't run in that cell, and its energies at those charges are given the same changes. Any other charge takes the change of the nearest one that was repeated without a trapped carrier. Where its own hole is spread and not trapped, that state takes the change of the one without it.", "As the Fermi level rises through the gap, the defect's charge goes from 0 to −1, then −2. (0/−1) lies 2.61 eV above the valence-band top and 3.11 eV below the conduction-band bottom. (−1/−2) lies 2.87 eV above the valence-band top and 2.86 eV below the conduction-band bottom. No positive state was found to be stable in the gap.", "Counting from the valence-band top, the study from r²SCAN's energies, in HSE06's gap of 4.2 eV, has (0/−1) unsettled at 1.04 eV; (−1/−2) at 2.08 eV. That study's energy at a charge of −1 isn't plain r²SCAN's, whose self-interaction tends to spread a carrier. The trapped hole's energy is taken from its orbital, as calculated in the same structure without that carrier.", "At a charge of −2, it has 6 O at 2.29 to 2.50 Å, where Ga had 6 O at 1.93 to 2.08 Å. At a charge of −1, with one unpaired electron and 87% of the atoms' spin on one O, it has 6 O at 2.29 to 2.51 Å, where Ga had 6 O at 1.93 to 2.08 Å, and lies 0.3 Å off the site. At a charge of 0, with two unpaired electrons and 87% of the atoms' spin on two O, it has 6 O at 2.27 to 2.49 Å, where Ga had 6 O at 1.93 to 2.08 Å, and lies 0.3 Å off the site.", "The defect's own relaxation in DD-RSH-CAM gained 0.53 eV at 0, 0.13 eV at −1 and 0.07 eV at −2. With self-interaction taken out, the study in r²SCAN traps a hole 2.08 eV from the valence-band top, at a charge of −1. Methods can differ by half an eV or more on such a carrier, even on one structure.", "At a charge of −1 the defect can capture an electron from the conduction-band bottom, which frees 2.86 eV. The atoms then move, by 2.6 amu^½ Å in mass-weighted distance, and give 1.42 eV to phonons, so the emission peaks at 1.43 eV. Of that relaxation, 0.39 eV is the correction for the cell's size, mostly for the ions' polarisation beyond it. The motion and its forces are only those within the cell. By the forces that set off that motion, the phonons' mean energy is 55 meV, and so the Huang–Rhys factor is 26. That makes the band 0.66 eV wide at half its height in the cold, and 0.74 eV at 300 K. The two states' parabolas cross 0.36 eV up, which is the classical barrier to capture without light. Any error in DD-RSH-CAM's gap passes into these energies. Stiff modes rule the phonons' mean energy, so the Huang–Rhys factor is a lower bound. This hybrid's light, as it's calculated here, wasn't checked against measurement.", "In our tests on oxides of Zn, Cd or main-group metals, DD-RSH-CAM's gap was usually wider than the measured one, in nine of them by 0.7 eV on average. So this gap may be too wide, and levels may lie nearer one edge or both than is given.", "The search can miss holes that are trapped on separate anions, and the hybrid was given a further start for them only where its notes say so, on one choice of atoms. So a state with several holes may lie lower than any here, by some tenths of an eV or more, which would move or add levels on the valence band's side.", "A further hole began with its spin parallel to the others. "]}, "run_times": ["HSE06 single point, with a search for lower states, in our DFT code, 2 runs (80 atoms): 228 to 430 s each on 8 vCPUs (AMD EPYC, Intel Xeon).", "HSE06 relaxation, with a search for lower states, in our DFT code, 3 runs (80 atoms): 163 to 3,764 s each on 8 vCPUs (AMD EPYC, Intel Xeon).", "HSE06 band edges of the host in our DFT code (10 atoms): 18 s on 16 vCPUs (AMD EPYC).", "HSE06 relaxation of the host's own cell in our DFT code (10 atoms): 97 s on 8 vCPUs (Intel Xeon).", "HSE06 band edges of the host in our DFT code (10 atoms): 29 s on 8 vCPUs (AMD EPYC).", "HSE06 relaxation, with a search for lower states, in our DFT code, 3 runs (80 atoms): 18 to 29 s each on one H200.", "HSE06 relaxation, with a search for lower states, in our DFT code (80 atoms): 31 s on one H100.", "DD-RSH-CAM single point, with a search for lower states, in our DFT code (80 atoms): 378 s on 8 vCPUs (AMD EPYC).", "DD-RSH-CAM relaxation, with a search for lower states, in our DFT code, 5 runs (80 atoms): 300 to 6,744 s each on 8 vCPUs (AMD EPYC, Intel Xeon).", "DD-RSH-CAM band edges of the host in our DFT code (10 atoms): 24 s on 16 vCPUs (AMD EPYC).", "DD-RSH-CAM relaxation of the host's own cell in our DFT code (10 atoms): 240 s on 8 vCPUs (Intel Xeon).", "DD-RSH-CAM band edges of the host in our DFT code (10 atoms): 210 s on 8 vCPUs (Intel Xeon).", "DD-RSH-CAM relaxation, with a search for lower states, in our DFT code (80 atoms): 59 s on one H200.", "DD-RSH-CAM relaxation, with a search for lower states, in our DFT code (80 atoms): 30 s on one H100.", "DD-RSH-CAM single point, with a search for lower states, in our DFT code (80 atoms): 15 s on one H200.", "HSE06 single point of a reference in our DFT code, 2 runs (1 to 4 atoms): 16 to 37 s each on 8 vCPUs (AMD EPYC).", "r²SCAN single point, with a search for lower states, in our DFT code, 4 runs (80 atoms): 37 to 126 s each on 8 vCPUs (AMD EPYC, Intel Xeon).", "r²SCAN single point of a reference in our DFT code, 2 runs (1 to 4 atoms): 4 s each on 8 vCPUs (AMD EPYC)."]}